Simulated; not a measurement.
{"formula": "BiCu3Se4", "space_group": "I-42m", "property": "surface energy and work function", "of": {"face": "(1 0 2)", "termination": "Se, with BiCu3Se2 at 0.22 Å beneath it as cut"}, "method": {"name": "r²SCAN on a slab", "program": "dft", "known_error": "In our r²SCAN tests, work functions were 0.2 eV too low on average and up to 0.7 (37 faces of 16 crystals), and five elements' mean surface energies within 21% of measurement; compounds' are untested."}, "notes": ["The surface stress is rough: in our test on one face of a metal, it went from 0.8 to 1.9 N/m with the mesh and the thickness.", "The cut breaks 6.5 Cu–Se (2.39 to 2.40 Å) and 2.2 Bi–Se (2.75 Å) bonds per nm², for the two new faces together.", "The slab is bare and stoichiometric. A learned potential (PET-OMat) chose its cut and starting positions, from which r²SCAN relaxed it. A reconstruction may have been missed, and no other thickness was tried.", "The values leave out spin–orbit coupling."], "caution": "Some of these results are doubtful; see the notes after them.", "structure": {"cell": {"a": 5.735, "c": 11.369}, "sites": [["Bi", "2a", 0, 0, 0], ["Cu", "2b", 0, 0, 0.5], ["Cu", "4d", 0, 0.5, 0.25], ["Se", "8i", 0.2219, 0.2219, 0.3616]], "relaxed_in": "r²SCAN", "starting_structure": "a calculated one from the Alexandria database", "slab": {"atoms": 48, "thickness_A": 12.1, "surface_cell": {"a": 5.73, "b": 16.15, "gamma": 90.0}}}, "values": {"surface_energy_J_per_m2": 0.28, "work_function_eV": 5.13, "tensile_surface_stress_averaged_over_directions_N_per_m": 0.4, "outer_atoms_move_out_from_slab_middle_A": {"Se": -0.21}}, "ground_state": {"method": "r²SCAN", "program": "dft", "energy_above_hull_meV_per_atom": 38, "magnetic_order": "none"}, "notes_on_the_results": {"notes": ["The atoms of so soft a crystal can stay where the learned potential left them, with forces under the limit, so the outer atoms' moves are unsure.", "The remaining notes are on the crystal's structure and ground state.", "An estimate puts this formula's other structure higher. It rests on a stored DFT result in the DFT code's r²SCAN+rVV10, shifted by a fit to the scale of the DFT code's r²SCAN. Only the shift depends on a structure that a learned potential relaxed."]}, "run_times": {"this_property": ["The learned potential PET-OMat, first guess at the structure, which DFT may not use (8 atoms): 10 s on 4 vCPUs (Intel Xeon).", "The learned potential PET-OMat, screening and relaxations of candidate slabs, 3 runs (at most 112 atoms): from 68 s (1 face) to 4.3 min (12 faces) on 16 vCPUs, summing to 7.8 min.", "r²SCAN relaxation in a fixed cell, 3 runs (cell with vacuum): from 67 s (24 atoms, 49 k-points, 5 steps) to 4.0 min (48 atoms, 18 k-points, 11 steps) on 16 vCPUs, summing to 8.7 min.", "r²SCAN relaxation in a fixed cell (24 atoms, 36 k-points, cell with vacuum, 7 steps): 8.7 min on 4 vCPUs (Intel Xeon Platinum 8175M).", "r²SCAN single point, 5 runs: from 45 s (8 atoms, 1,024 k-points) to 24 min (48 atoms, 40 k-points, cell with vacuum) on 4 vCPUs, summing to 38 min.", "r²SCAN single point, 3 runs: from 83 s (24 atoms, 100 k-points, cell with vacuum) to 3.4 min (16 atoms, 640 k-points) on 16 vCPUs, summing to 6.7 min.", "Together these used 9.3 vCPU-hours.", "These runs were for 4 cuts of its faces together."]}}